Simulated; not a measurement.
{"material": "amorphous SiO₂/largely crystalline HfO₂ with an oxide layer of 75% Ba and 25% Ga", "family": "dipole layers between amorphous silica and largely crystalline hafnia", "design": {"dopant": "Ba", "codopant": "Ga", "share": 25}, "added_cations_1e14_per_cm2": {"Ba": 5.44, "Ga": 1.81}, "method": "Learned potentials made this structure. NEP89 quenched the two films, and PET-MAD relaxed them, and then, with every mass set to 25 u, melted the middle of the stack at 5000 K, held it at 3200 K for 4.5 ps, cooled it to 1400 K in 9 ps and then to 100 K, and relaxed it. r²SCAN at 500 eV (PAW, Γ point, dipole correction) then relaxed it for up to 12 steps, towards 0.12 eV/Å. Atoms tagged 0 stayed where the potentials put them, and those tagged 2 moved as one body. The undoped stacks' and crystalline oxides' values were calculated beforehand in the DFT code, with the same PAW files. A threshold shift is the vacuum step of a blank, which is the same stack with a layer of HfO₂, less this stack's.", "check_against_measurements": "This method missed its check: for six elements, differences between mean shifts were 0.32 V off, where 0.25 was allowed and predicting no change gives 0.44. That supports a large change's direction, and not its size. The other quantities are unchecked. No measured shift was compared for Ba. No measured shift was compared for Ga.", "limits": "There is no silicon channel, gate metal or fixed charge, and the layer was put at the interface by hand. The potentials have no explicit long-range electrostatics. PET-MAD's energies favour large dipoles more than r²SCAN's do, so it probably exaggerates differences between layers. The slab's free faces can set its gap. The melt's height is fixed by an assumed volume for each oxide, which the added thickness mostly repeats.", "note": "This is one small glass. Its step scatters from glass to glass by 0.6 to 1.2 V, depending on the layer, so only the mean of many is a prediction. A state's shares are as the DFT code divides it among the atoms, and another division would give other shares.", "zero_of_the_shifts": "The blank only adds HfO₂ to HfO₂, which should shift nothing, yet its vacuum step lies 0.26 ± 0.05 V from that of the stack with no layer, for an unknown cause. So the zero of these shifts is unsure by about that much, and those from the blank were mostly more negative than the measured ones.", "threshold_shift_of_all_cells_V": {"mean": -0.986, "standard_error": 0.088, "cells": 128, "mean_from_the_stack_with_no_layer": -0.721}, "r2SCAN": {"vacuum_step_hafnia_less_silica_eV": -0.673, "slab_gap_eV": 3.909, "highest_filled_state_shares": {"O": 0.92, "Si": 0.0, "Hf": 0.03, "Ba": 0.04, "Ga": 0.0}, "lowest_empty_state_shares": {"O": 0.63, "Si": 0.13, "Hf": 0.05, "Ba": 0.14, "Ga": 0.04}, "threshold_shift_V": -0.211, "largest_force_left_eV_per_angstrom": 0.066, "dopants": {"Ba": {"effective_coordination_number": 5.29, "oxygen_bond_angstrom": 2.703, "share_of_its_oxygens_on_Si": 0.48, "share_of_its_oxygens_on_Hf": 0.52}, "Ga": {"effective_coordination_number": 3.89, "oxygen_bond_angstrom": 1.847, "share_of_its_oxygens_on_Si": 0.57, "share_of_its_oxygens_on_Hf": 0.29}}, "Si_O_Si_bridges": 43, "oxygens_on_one_Si": 10, "O_O_bonds": 0}, "structure_from_the_learned_potentials": {"cell_angstrom": [10.5, 10.5, 30.0], "elements": "O Si O O O O Si O O O Si O O Si O O Si Si Si O O Si O O O Si Si O Si O O O Si O O Si Si O O Si O Si O Si O O O O Si Si O O Si O O Si O O Si O O O O O O O Si O O O Si O O O Hf O O O O O Hf O O Hf O O Hf O O O Hf O O O Hf O O O Hf O Hf O O O O O O O O O O O Hf O O Hf Hf Hf O O Hf O O Hf Hf Hf Hf Hf Hf Hf O O O Hf Hf Hf O O O O O O Hf O O Ba O O O Ba O O Ga Ga O Ba Ba O O Ba Ba", "tags": "01001000101100110111010010110011010010011000100000010010000101110110111111221222111211221221211221211122211212222211212222212122211111112111121211111111111111111", "positions_angstrom": [[7.891, 5.193, 6.632], [9.312, 1.763, 10.615], [6.822, 0.282, 8.362], [1.609, 0.13, 8.312], [1.727, 2.08, 10.553], [0.536, 1.276, 6.191], [8.693, 3.921, 7.296], [8.406, 7.182, 8.333], [3.283, 10.095, 12.296], [0.491, 7.145, 8.226], [8.918, 4.648, 10.397], [7.791, 1.775, 10.176], [2.058, 3.404, 5.682], [9.74, 7.282, 9.272], [9.785, 6.051, 10.416], [7.054, 8.853, 10.202], [4.563, 2.6, 8.571], [2.132, 9.598, 13.356], [6.052, 5.594, 11.309], [7.461, 4.843, 10.971], [5.439, 8.671, 8.065], [9.846, 9.397, 11.643], [3.94, 5.146, 5.544], [1.858, 6.798, 5.953], [2.97, 7.258, 10.455], [4.308, 0.776, 6.242], [9.94, 4.232, 15.452], [0.731, 9.127, 12.438], [6.03, 9.64, 9.216], [7.02, 7.79, 6.159], [5.904, 9.474, 12.549], [5.194, 1.478, 12.397], [7.302, 1.797, 8.628], [9.915, 8.652, 10.176], [4.41, 7.724, 5.798], [0.564, 7.515, 6.629], [6.983, 8.527, 11.795], [9.622, 7.086, 6.002], [4.414, 2.258, 5.493], [2.869, 3.302, 10.785], [9.662, 0.581, 11.686], [1.221, 1.483, 9.115], [6.127, 2.892, 8.668], [3.434, 6.524, 6.279], [0.314, 4.895, 14.249], [3.928, 3.719, 7.616], [5.436, 10.142, 5.885], [4.317, 1.161, 7.834], [8.194, 6.815, 6.753], [3.628, 3.622, 6.027], [8.135, 2.38, 7.344], [5.152, 5.785, 9.955], [0.884, 2.815, 6.611], [3.536, 6.479, 7.889], [10.122, 1.355, 9.297], [1.424, 10.497, 6.691], [8.848, 4.271, 8.857], [2.868, 0.084, 5.954], [5.616, 8.594, 6.448], [9.634, 3.314, 11.141], [0.703, 9.109, 6.372], [6.531, 7.002, 11.996], [2.994, 3.409, 12.397], [4.96, 10.308, 10.251], [10.112, 3.799, 6.523], [4.115, 2.584, 10.091], [3.575, 6.147, 9.53], [1.507, 2.741, 8.128], [2.665, 4.743, 10.059], [8.502, 8.823, 12.373], [4.799, 0.022, 11.88], [2.531, 8.232, 14.11], [4.561, 3.656, 18.684], [3.089, 8.594, 20.621], [10.058, 0.631, 22.977], [8.31, 10.015, 22.69], [10.124, 0.925, 20.851], [6.558, 9.693, 24.502], [8.309, 7.292, 22.498], [8.306, 2.042, 22.491], [10.263, 4.962, 18.817], [7.083, 3.271, 17.344], [1.355, 0.982, 18.804], [4.807, 8.546, 24.079], [10.16, 6.056, 20.783], [8.292, 0.751, 18.915], [1.307, 8.548, 24.083], [1.306, 4.769, 22.693], [6.881, 8.533, 20.023], [4.807, 10.016, 22.688], [8.307, 3.293, 24.077], [6.68, 3.364, 20.129], [8.308, 4.767, 22.691], [3.035, 9.846, 17.071], [8.268, 7.125, 20.4], [3.059, 2.0, 24.446], [3.062, 7.252, 24.455], [8.267, 5.738, 18.907], [6.558, 5.88, 22.982], [3.063, 3.434, 20.727], [10.187, 10.192, 19.014], [10.042, 5.094, 16.851], [4.805, 4.768, 22.691], [6.554, 7.252, 24.45], [6.556, 2.001, 24.444], [3.029, 6.137, 20.884], [1.419, 6.253, 18.788], [4.804, 7.293, 22.495], [9.774, 8.52, 20.152], [4.805, 2.042, 22.491], [10.054, 1.999, 24.45], [1.307, 10.017, 22.69], [3.057, 0.631, 22.976], [1.304, 7.295, 22.5], [0.06, 2.722, 15.733], [8.238, 2.12, 20.406], [8.309, 8.545, 24.081], [3.074, 4.883, 19.305], [3.056, 9.694, 24.503], [1.304, 2.044, 22.493], [4.806, 3.293, 24.076], [10.059, 9.692, 24.506], [10.055, 7.25, 24.459], [1.296, 7.541, 20.379], [10.057, 5.883, 22.984], [1.324, 2.281, 20.334], [1.306, 3.295, 24.079], [6.559, 0.63, 22.975], [3.056, 5.883, 22.983], [6.394, 10.199, 18.9], [9.901, 9.896, 17.132], [1.485, 3.701, 18.735], [6.488, 0.884, 20.845], [6.375, 4.768, 18.442], [4.881, 7.494, 20.343], [4.819, 2.313, 20.321], [6.556, 4.441, 24.504], [6.477, 6.146, 20.892], [6.644, 9.89, 17.016], [9.824, 3.32, 19.957], [4.681, 6.19, 18.83], [10.057, 4.44, 24.507], [3.088, 10.033, 19.087], [3.055, 4.441, 24.506], [8.375, 3.959, 14.95], [1.076, 8.213, 16.381], [5.321, 3.124, 14.844], [5.306, 4.746, 12.422], [4.739, 0.955, 18.84], [0.715, 2.413, 13.284], [4.786, 8.878, 18.832], [6.132, 5.62, 16.579], [6.669, 4.099, 15.669], [4.858, 3.119, 13.093], [3.017, 0.916, 20.801], [2.559, 1.743, 16.462], [5.045, 8.153, 16.253], [1.335, 8.93, 18.907], [1.696, 0.3, 14.32], [8.299, 1.192, 16.173], [1.766, 6.346, 12.433]]}, "structure_after_r2SCAN": {"cell_angstrom": [10.5, 10.5, 30.0], "elements": "O Si O O O O Si O O O Si O O Si O O Si Si Si O O Si O O O Si Si O Si O O O Si O O Si Si O O Si O Si O Si O O O O Si Si O O Si O O Si O O Si O O O O O O O Si O O O Si O O O Hf O O O O O Hf O O Hf O O Hf O O O Hf O O O Hf O O O Hf O Hf O O O O O O O O O O O Hf O O Hf Hf Hf O O Hf O O Hf Hf Hf Hf Hf Hf Hf O O O Hf Hf Hf O O O O O O Hf O O Ba O O O Ba O O Ga Ga O Ba Ba O O Ba Ba", "tags": "01001000101100110111010010110011010010011000100000010010000101110110111111221222111211221221211221211122211212222211212222212122211111112111121211111111111111111", "positions_angstrom": [[7.891, 5.193, 6.632], [9.304, 1.762, 10.599], [6.822, 0.282, 8.362], [1.609, 0.13, 8.312], [1.712, 2.071, 10.55], [0.536, 1.276, 6.191], [8.693, 3.921, 7.296], [8.406, 7.182, 8.333], [3.263, 9.958, 12.261], [0.491, 7.145, 8.226], [8.898, 4.656, 10.396], [7.781, 1.777, 10.174], [2.058, 3.404, 5.682], [9.74, 7.282, 9.272], [9.777, 6.056, 10.414], [7.053, 8.853, 10.193], [4.563, 2.6, 8.571], [2.064, 9.576, 13.315], [6.013, 5.574, 11.294], [7.436, 4.854, 10.946], [5.439, 8.671, 8.065], [9.808, 9.381, 11.613], [3.94, 5.146, 5.544], [1.858, 6.798, 5.953], [2.928, 7.243, 10.454], [4.308, 0.776, 6.242], [9.512, 4.284, 15.251], [0.684, 9.087, 12.397], [6.03, 9.64, 9.216], [7.02, 7.79, 6.159], [5.907, 9.491, 12.524], [5.043, 1.451, 12.402], [7.302, 1.797, 8.628], [9.883, 8.667, 10.138], [4.41, 7.724, 5.798], [0.564, 7.515, 6.629], [6.958, 8.51, 11.78], [9.622, 7.086, 6.002], [4.414, 2.258, 5.493], [2.82, 3.322, 10.748], [9.628, 0.558, 11.655], [1.221, 1.483, 9.115], [6.127, 2.892, 8.668], [3.434, 6.524, 6.279], [-0.025, 4.932, 14.096], [3.928, 3.719, 7.616], [5.436, 10.142, 5.885], [4.317, 1.161, 7.834], [8.194, 6.815, 6.753], [3.628, 3.622, 6.027], [8.135, 2.38, 7.344], [5.11, 5.758, 9.943], [0.884, 2.815, 6.611], [3.536, 6.479, 7.889], [10.115, 1.368, 9.277], [1.424, 10.497, 6.691], [8.848, 4.271, 8.857], [2.868, 0.084, 5.954], [5.616, 8.594, 6.448], [9.61, 3.315, 11.128], [0.703, 9.109, 6.372], [6.467, 6.998, 11.962], [2.892, 3.478, 12.356], [4.944, 10.3, 10.235], [10.112, 3.799, 6.523], [4.091, 2.614, 10.085], [3.54, 6.141, 9.524], [1.507, 2.741, 8.128], [2.608, 4.741, 9.994], [8.484, 8.774, 12.353], [4.746, -0.018, 11.863], [2.392, 8.216, 14.118], [3.96, 3.652, 18.472], [2.445, 8.562, 20.422], [9.419, 0.604, 22.751], [7.671, 9.988, 22.464], [9.488, 0.907, 20.62], [5.919, 9.666, 24.276], [7.67, 7.265, 22.272], [7.666, 2.015, 22.264], [9.643, 4.958, 18.602], [6.674, 3.363, 17.269], [0.734, 0.971, 18.588], [4.168, 8.519, 23.853], [9.538, 6.041, 20.562], [7.668, 0.726, 18.696], [0.668, 8.52, 23.857], [0.667, 4.742, 22.466], [6.251, 8.519, 19.812], [4.168, 9.989, 22.461], [7.668, 3.266, 23.85], [6.041, 3.348, 19.965], [7.669, 4.74, 22.464], [2.414, 9.824, 16.908], [7.647, 7.135, 20.186], [2.419, 1.973, 24.22], [2.423, 7.225, 24.229], [7.68, 5.772, 18.689], [5.918, 5.854, 22.755], [2.436, 3.41, 20.508], [9.564, 10.189, 18.774], [9.557, 5.174, 16.632], [4.166, 4.741, 22.465], [5.915, 7.226, 24.224], [5.917, 1.974, 24.218], [2.401, 6.11, 20.666], [0.804, 6.245, 18.574], [4.164, 7.266, 22.269], [9.135, 8.511, 19.912], [4.166, 2.015, 22.264], [9.415, 1.972, 24.223], [0.668, 9.99, 22.464], [2.418, 0.604, 22.749], [0.665, 7.268, 22.274], [-0.423, 2.758, 15.542], [7.614, 2.104, 20.18], [7.67, 8.518, 23.855], [2.445, 4.863, 19.095], [2.417, 9.666, 24.277], [0.665, 2.017, 22.267], [4.167, 3.266, 23.85], [9.42, 9.665, 24.28], [9.416, 7.223, 24.232], [0.655, 7.517, 20.164], [9.418, 5.856, 22.758], [0.679, 2.265, 20.115], [0.666, 3.268, 23.852], [5.92, 0.603, 22.749], [2.417, 5.856, 22.757], [5.758, 10.199, 18.699], [9.314, 9.903, 16.885], [0.86, 3.686, 18.532], [5.848, 0.864, 20.61], [5.781, 4.804, 18.344], [4.244, 7.474, 20.129], [4.188, 2.298, 20.112], [5.917, 4.414, 24.278], [5.838, 6.1, 20.623], [6.011, 9.935, 16.818], [9.19, 3.306, 19.732], [4.027, 6.201, 18.594], [9.417, 4.413, 24.28], [2.445, 10.002, 18.916], [2.416, 4.414, 24.28], [7.944, 4.101, 14.749], [0.482, 8.196, 16.19], [5.012, 3.116, 14.822], [5.273, 4.714, 12.399], [4.086, 0.963, 18.604], [0.594, 2.46, 13.281], [4.16, 8.886, 18.66], [5.605, 5.654, 16.468], [6.31, 4.202, 15.594], [4.703, 3.115, 13.057], [2.383, 0.892, 20.588], [2.26, 1.766, 16.423], [4.446, 8.083, 16.128], [0.697, 8.914, 18.7], [1.643, 0.352, 14.172], [7.701, 1.23, 15.972], [1.675, 6.326, 12.413]]}, "run_times": ["melt and quench of 2 cells with the learned potential PET-MAD, 64 runs (161 atoms): 2,061 to 5,702 s each on 4 vCPUs (AMD EPYC, Intel Xeon).", "r²SCAN relaxation, 128 runs (161 atoms): 118 to 1,322 s each on 16 vCPUs (AMD EPYC, Intel Xeon).", "HSE06 single point, 4 runs (161 atoms): 533 to 965 s each on 16 vCPUs (AMD EPYC, Intel Xeon)."]}